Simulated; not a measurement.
{"title": "A matched pair for the selective deposition of Ru: RuCp₂, with no inhibitor, on Ru(0001) and on SnO₂", "precursor": "RuCp₂ [bis(cyclopentadienyl)ruthenium]", "co-reactant": "H₂ [hydrogen]", "series": ["Selective deposition: each precursor, with no inhibitor, on two surfaces. The first is bare Ru(0001), and the second is hydroxylated rutile SnO₂(110), with 4.7 terminal OH and 4.7 bridging OH per nm²", "Selective deposition: RuCp₂ [bis(cyclopentadienyl)ruthenium], with no inhibitor, on two surfaces. The first is bare Ru(0001), and the second is each member in turn"], "method": "Plane-wave PAW DFT, on periodic slabs. Learned potentials quenched any glass and proposed the poses and paths, and r²SCAN+rVV10 refined the lowest, so it gives the structures, bond lengths and charges. The other functionals' energies are single points on those structures, with hybrids only where the slab has a gap. A lower pose or path may exist, and only a few sorts of first reaction were searched.", "known_errors": "Such calculations failed our test of whether they predict a measured selectivity. A kinetic rule, which we fixed beforehand, turned their energies into a call of growth on one surface, on the other, or with no selectivity. It was right for 22 of 50 published cases (44%), where always saying “no selectivity” is right for 25. Of the 25 selective cases it got 6 and had 3 backwards, and it called 9 of the other 25 selective. Where all the functionals agreed it was right for 19 of 38. On 24 further cases it got 11, as does that same guess. This tests the slabs, the energies and that rule together, and says nothing of any one energy's accuracy. The simpler comparisons of rates that are given here weren't tested themselves, and neither they nor the methods' agreement should be read as a forecast of whether or where a film grows. Each surface is one small, ideal patch, which is taken to stay as it is. A rate is that of the most reactive site that was found, however scarce, so a face with few such sites can seem as reactive as one with many. Steps, grain boundaries, dirt, later reactions, the precursor's decomposition in the gas and the growth of nuclei are left out, so a ratio of first steps' rates isn't a film's selectivity. This method's transition states missed our check against measurements: r²SCAN+rVV10 put 18 of 19, mostly of small molecules on silicon and metals, lower against the gas than experiments do, and was off by 0.38 eV on average (76% of their mean size, or 3.7 decades in a rate at 250 °C), and rev-vdW-DF2 by 0.30 eV (59%). A second check judged r²SCAN+rVV10's mean errors by pass marks that we fixed beforehand. Its measurements are mostly of small molecules, and its desorptions mostly of weakly bound ones, near 200 K. The 55 free-energy barriers to desorption from metals were 22% off, mostly too high, which passes, but is no better than guessing one value for all (rev-vdW-DF2 was 30% off, mostly too low, and misses). Without Au and Ag r²SCAN+rVV10's error is 32%, which would miss. The 31 on bare oxides and graphite were 18% off, which passes (rev-vdW-DF2 was 29% off, and misses). The 20 prefactors of desorption were 1.5 decades off, mostly too high, which only just passes, but is no better than guessing one value for all. The 16 free-energy barriers to a first reaction on metals were 26% off, mostly too low, which misses (rev-vdW-DF2 was 26% off, mostly too low, and misses). The 14 free-energy barriers to a layer's decomposition on metals were 51% off, mostly too high, which misses, and is no better than guessing one value for all (rev-vdW-DF2 was 50% off, and misses). The worst was four times too high, in a perfect layer that left its fragments no free site, and 3 more layers gave no value. The 10 chances that a precursor reacts at a collision were 4.2 decades off, too high in 8, which misses, and is no better than guessing one value for all (rev-vdW-DF2 was 4.0 decades off, too high in 8, and misses). About half of those references are our estimates from the dose that saturates a face, whereas the calculation is for its best site. The 12 chances that H₂ or CH₄ reacts at a collision with a metal were 1.6 decades off, too high in 12, which passes (rev-vdW-DF2 was 1.0 decades off, too high in 10, and passes). The 43 full layers' densities were 27% off, which misses. On metals the outcome was right for 42 of 43 molecules that react on heating, and 18 of 27 that leave whole, which misses. Another 5 of its slowest cases hadn't ended. No rate was checked for a precursor of Mo, Ru or Hf, on a native oxide, or for any precursor on a layer.", "definitions": "Energies are electronic ones, in eV, with no zero-point term. A binding energy, a top and a reaction energy count from the surface and the molecule apart, and are negative where they lie lower. A reaction's top is its highest saddle, or what stands in for one, and its products may lie higher still. Its barrier is that top above the whole molecule's bound state, as it's given. No barrier was searched between that state and the gas or a path's start, so the desorption barrier is taken as the binding's size. A reaction's values are those of the site where its path was followed, and its product may lie lower at another. A table of the fastest reaction's rates takes each method's own fastest at each temperature. A star marks what is bound to the surface, and ·H a molecule or ligand that has taken up a hydrogen.", "rates": {"about": "Rates are by transition-state theory, from each named method's energies on r²SCAN+rVV10's structures, with a value for each temperature. The spread is the range of the methods' logarithms. rev-vdW-DF2 and optB88-vdW are close kin, so their agreement shows little. Gases are ideal, with their translation, rigid rotation, symmetry number and spin. Calculated vibrations are r²SCAN+rVV10's harmonic ones, of the whole molecule and of the surface's light atoms that it engages. A small imaginary one counts as real, and any under 50 cm⁻¹ is raised to that. Every site is taken to cover 0.2 nm², to match the calculated one, to ignore its neighbours and to trap each molecule that strikes it while it's empty. Desorption follows from that by detailed balance. “At once” marks a constant over kT/h, about 10¹³ s⁻¹, where this theory fails and no spread is given. A reaction's rate is how fast an unreacted site is converted for good, if that were its only reaction. A product can fall back until its by-product leaves, or until a further step uses it up, which is assumed to take a second. Only the time that a site spends unreacted is counted, so a rate can exceed that step's. An H atom that splits off an arriving molecule on a metal is assumed not to return. The rate includes the wait for a molecule, so it can't exceed the collisions, and methods that all reach that limit may still differ on the barrier. Tunnelling, other conformers and a weakly bound molecule's free gliding are left out, so the spread isn't the whole error. These are single steps on an ideal face, and not rates of growth.", "celsius": [150, 250, 350], "pressures_Pa": {"precursor": 10, "co-reactant": 100}}, "surfaces": {"Ru(0001)": {"is": "bare Ru(0001)", "work_function_eV": {"r²SCAN+rVV10": 5.15}}, "SnO₂": {"is": "hydroxylated rutile SnO₂(110), with 4.7 terminal OH and 4.7 bridging OH per nm²", "note": "Binding on this face changes with the number of layers. On the bare slab, split water is bound about 0.1 eV (6%) more weakly than with five or six.", "slab's_band_edges_from_the_vacuum_eV": {"r²SCAN+rVV10": {"highest_filled": -7.49, "lowest_empty": -5.2}, "HSE06-D3(BJ)": {"highest_filled": -8.39, "lowest_empty": -5.0}}}}, "precursor_on_the_clean_surfaces": {"Ru(0001)": {"cell": "1.01 nm², 64 atoms before the gas, 3×3 k-points and 510 eV", "doubts": ["Some of these results are doubtful; see the notes after them."], "whole_molecule": {"held_by": "3 bonds between its Ru and the face's Ru and 6 bonds between its C and the face's Ru", "shortest_distances_Å": {"its Ru to the face's Ru": 2.47, "its C to the face's Ru": 2.13}, "its_most_stretched_bond": "Ru–C, by 111%", "bader_charge_of_the_bound_molecule_e": -0.47, "binding_energy_eV": {"r²SCAN+rVV10": -2.71, "rev-vdW-DF2": -2.33, "optB88-vdW": -2.21, "spread": "0.50 eV (18%)"}, "vibrations": "calculated"}, "fastest_reaction_by_r²SCAN+rVV10_at_250_C": {"equation": "RuCp₂ → C₁₀H₉Ru* + H*, by C–H scission", "doubts": ["Some of these results are doubtful; see the notes after them."], "sort": "scission of one of its C–H bonds", "lengths_at_its_top_Å": {"C–H, parting": 1.55}, "bader_charge_of_the_gas's_atoms_at_its_end_e": -0.76, "vibrations": "calculated", "log10_prefactor_per_second_at_250_C": 12.5, "notes_on_the_results": {"doubts": ["By r²SCAN+rVV10 at 250 °C its H could return within a second, so its rate holds only if that H is carried off."]}}, "log10_rate_of_the_fastest_reaction_per_site_per_second": {"r²SCAN+rVV10": [4.2, 4.2, 4.1], "rev-vdW-DF2": [4.2, 4.2, 4.1], "optB88-vdW": [4.2, 4.2, 4.1], "spread": [0.0, 0.0, 0.0]}, "notes_on_the_results": {"doubts": ["The bound molecule comes within 2.9 Å of its periodic image, so its energy includes that contact.", "The bound molecule has a bond far longer than in the gas (Ru–C, by 111%), so it's only loosely called whole. Its binding, and the barriers that count from it, are those of a molecule that has already opened or partly come apart."]}}, "SnO₂": {"cell": "1.29 nm², 180 atoms before the gas, 1×1 k-points and 540 eV", "doubts": ["Some of these results are doubtful; see the notes after them."], "whole_molecule": {"held_by": "no bond or hydrogen bond, going by distances", "shortest_distances_Å": {"its H to the face's Sn": 3.24}, "bader_charge_of_the_bound_molecule_e": 0.09, "binding_energy_eV": {"r²SCAN+rVV10": -0.7, "rev-vdW-DF2": -0.63, "optB88-vdW": -0.85, "HSE06-D3(BJ)": -0.72, "spread": "0.22 eV (31%)"}, "vibrations": "calculated", "desorption": {"log10_prefactor_per_second_at_250_C": 16.4, "log10_rate_constant_per_second": {"r²SCAN+rVV10": [9.4, 10.7, 11.6], "rev-vdW-DF2": [10.2, 11.4, 12.2], "optB88-vdW": [7.6, 9.3, 10.4], "HSE06-D3(BJ)": [9.1, 10.5, 11.5], "spread": [2.6, 2.1, 1.8]}}}, "fastest_reaction_by_r²SCAN+rVV10_at_250_C": {"equation": "O–H* + RuCp₂ → O–Ru(C₅H₅)* + CpH", "doubts": ["Some of these results are doubtful; see the notes after them."], "sort": "exchange of its C₅H₅ with the face's O–H", "lengths_at_its_top_Å": {"O–H, parting": 2.15, "H–C, forming": 1.11, "Ru–O, forming": 2.85}, "reaction_energy_with_the_by_product_in_the_gas_eV": {"r²SCAN+rVV10": 1.86, "rev-vdW-DF2": 1.87, "optB88-vdW": 1.6, "HSE06-D3(BJ)": 1.92, "spread": "0.32 eV (17%)"}, "the_same_with_the_product_settled_to_a_lower_form_which_the_rates_do_not_use_eV": {"r²SCAN+rVV10": 1.36, "rev-vdW-DF2": 1.35, "optB88-vdW": 1.08, "HSE06-D3(BJ)": 1.41, "spread": "0.33 eV (24%)"}, "desorption_barrier_of_the_by_product_eV": {"r²SCAN+rVV10": 1.35, "rev-vdW-DF2": 1.26, "optB88-vdW": 1.3, "HSE06-D3(BJ)": 1.21, "spread": "0.14 eV (10%)"}, "vibrations": "calculated", "log10_prefactor_per_second_at_250_C": 12.5, "notes_on_the_results": {"doubts": ["Its rate has the by-product leave before the product takes its settled form. If the two go together, the reaction may last more readily than its rate says, by up to 2.4 decades in r²SCAN+rVV10 at 250 °C."]}}, "log10_rate_of_the_fastest_reaction_per_site_per_second": {"r²SCAN+rVV10": [-16.9, -12.8, -10.0], "rev-vdW-DF2": [-17.1, -12.9, -10.1], "optB88-vdW": [-13.8, -10.3, -7.9], "HSE06-D3(BJ)": [-17.7, -13.4, -10.6], "spread": [3.9, 3.1, 2.7]}, "notes_on_the_results": {"doubts": ["In r²SCAN+rVV10 the bound molecule closes the slab's gap, so part of an electron has probably moved between them, and the binding may depend more than usual on the cell and the functional."]}}}, "co_reactant_on_the_clean_surface": {"Ru(0001)": {"cell": "1.01 nm², 64 atoms before the gas, 3×3 k-points and 510 eV", "doubts": ["Some of these results are doubtful; see the notes after them."], "whole_molecule": {"held_by": "2 bonds between its H and the face's Ru", "shortest_distances_Å": {"its H to the face's Ru": 1.7}, "its_most_stretched_bond": "H–H, by 28%", "bader_charge_of_the_bound_molecule_e": -0.07, "binding_energy_eV": {"r²SCAN+rVV10": -0.68, "rev-vdW-DF2": -0.51, "optB88-vdW": -0.43, "spread": "0.25 eV (37%)"}, "vibrations": "calculated", "desorption": {"log10_prefactor_per_second_at_250_C": 14.7, "log10_rate_constant_per_second": {"r²SCAN+rVV10": [7.1, 8.5, 9.5], "rev-vdW-DF2": [9.1, 10.2, 10.9], "optB88-vdW": [10.1, 11.0, 11.6], "spread": [3.0, 2.5, 2.1]}}}, "fastest_reaction_by_r²SCAN+rVV10_at_250_C": {"equation": "H₂ → H* + H*", "doubts": ["Some of these results are doubtful; see the notes after them."], "sort": "scission of its H–H bond", "lengths_at_its_top_Å": {"H–H, parting": 1.17}, "bader_charge_of_the_gas's_atoms_at_its_end_e": -0.56, "barrier_eV": {"r²SCAN+rVV10": 0.02, "rev-vdW-DF2": 0.03, "optB88-vdW": 0.04, "spread": "0.02 eV"}, "top_eV": {"r²SCAN+rVV10": -0.66, "rev-vdW-DF2": -0.48, "optB88-vdW": -0.38, "spread": "0.28 eV (42%)"}, "reaction_energy_eV": {"r²SCAN+rVV10": -1.38, "rev-vdW-DF2": -1.17, "optB88-vdW": -1.04, "spread": "0.34 eV (25%)"}, "vibrations": "calculated", "notes_on_the_results": {"doubts": ["By r²SCAN+rVV10 at 250 °C its H could return within a second, so its rate holds only if that H is carried off."]}}, "log10_rate_of_the_fastest_reaction_per_site_per_second": {"r²SCAN+rVV10": [6.3, 6.2, 6.2], "rev-vdW-DF2": [6.3, 6.2, 6.2], "optB88-vdW": [6.3, 6.2, 6.2], "spread": [0.0, 0.0, 0.0]}, "notes_on_the_results": {"doubts": ["The bound molecule has a bond far longer than in the gas (H–H, by 28%), so it's only loosely called whole."]}}}, "comparison": {"about": "These are calculated steps on ideal slabs, and no forecast of whether or where a film grows, even where the methods agree. A rule that we built on such steps called 22 of 50 published cases of selective deposition rightly (44%), where always saying “no selectivity” gets 25. What follows comes from the same states as the rates above. The precursor's uptake is how often an empty site gains it for at least a second. Where the bound molecule stays that long, every collision is assumed to count, less any that a calculated saddle before that state turns back. Otherwise it's the collisions times the chance of its likeliest reaction that leaves its central atom there. It has a range where a product can fall back or carry that atom off, or where the whole molecule, if it ignored its neighbours, would fill most sites but leaves within a second, as the further step that uses that state up takes a second or no time. Where r²SCAN+rVV10 has a by-product leave within that second, its calculated exit is the further step, and gives no range.", "log10_of_the_precursor's_uptake_on_Ru(0001)_over_that_on_SnO₂": {"r²SCAN+rVV10": [21.1, 16.9, 14.1], "rev-vdW-DF2": [21.3, 17.1, 14.3], "optB88-vdW": [18.0, 14.4, 12.0], "spread": [3.3, 2.7, 2.3]}, "at_250_C": "By r²SCAN+rVV10, on Ru(0001) the precursor binds by 2.7 eV and stays, and is assumed to be taken up at every collision, which is an upper limit, as any barrier on its way in is left out. On Ru(0001) its bound state already has a bond far longer than in the gas, and so is partly reacted. On SnO₂ the precursor is taken up by reacting (O–H* + RuCp₂ → O–Ru(C₅H₅)* + CpH), at under 10^-10 s⁻¹. On SnO₂ that reaction may have an easier way than the one that is given, so the rate may be too low. Its calculated uptake is at least tenfold faster on Ru(0001) by all 3 methods."}}